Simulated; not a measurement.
{"formula": "RuIrGe2", "space_group": "Pmc2_1", "property": "orbital make-up of the electronic states", "method": {"name": "r²SCAN, with Löwdin's projections of the states", "program": "our DFT code", "known_error": "In our tests on 61 crystals, our DFT code and VASP agreed within 0.05 eV on a centre and 1 point on a share nine times in ten, but another choice of orbitals often changes a share by 10 to 60% of itself, and typically moves a centre by 0.1 eV, or by 0.3 for an early metal's d and 0.7 for a metal's p."}, "notes": ["Our DFT code projects the states on free atoms' orbitals, made orthogonal by Löwdin's method, and our own script averages over energy, so counts and shares are approximate.", "A shell's centre is the mean energy of the middle 80% of its filled states, over all its element's atoms, and its marks are the means around their 10% and 90% points. Its count includes its share of the bonds, so a formally empty shell has one too.", "Energies are from the Fermi level, and states are counted down to −12 eV, or −17 for Ge 4s and Ge 4p. A shell may have gaps between its marks, so its centre is a mean and needn't be a level. Weight in a distant band can pull a mark far out, and the centre too.", "Densities of states are of both spins, and are converged to about 5%, except beside narrow peaks and in dips. Those at the Fermi level are averaged over about 0.1 eV, so beside a steep edge they take in its tail.", "The rest of the states lies in shells that aren't named, such as most elements' outer s, or in no orbital, as between the atoms. Most metals' empty p shells aren't projected on, so their neighbours' counts and shares take in part of that weight.", "These states are calculated without spin–orbit coupling, which would split Ir 5d."], "values": {"filled_shells": {"Ru 4d": {"electrons_per_atom": 7.5, "centre_eV": -2.43, "lower_mark_eV": -5.5, "upper_mark_eV": -0.6}, "Ir 5d": {"electrons_per_atom": 8.0, "centre_eV": -3.3, "lower_mark_eV": -6.1, "upper_mark_eV": -1.1}, "Ge 4s": {"electrons_per_atom": 1.3, "centre_eV": -9.39, "lower_mark_eV": -11.8, "upper_mark_eV": -4.3}, "Ge 4p": {"electrons_per_atom": 2.6, "centre_eV": -4.25, "lower_mark_eV": -8.2, "upper_mark_eV": -1.4}}, "states_at_the_fermi_level_per_eV_per_atom": 0.3, "mean_states_per_eV_per_atom_in_ranges_from_the_fermi_level": {"−1.5 to 0 eV": 0.76, "−0.3 to 0 eV": 0.43, "0 to 0.3 eV": 0.33, "0 to 1.5 eV": 0.36}, "shares_at_the_fermi_level_percent": {"Ru 4d": 41, "Ir 5d": 30, "Ge 4p": 22, "Ge 4s": 4, "the rest": 4}, "states_at_the_fermi_level_per_eV_per_atom_of_its_element": {"Ru 4d": 0.49, "Ir 5d": 0.36, "Ge 4s": 0.022, "Ge 4p": 0.13}}, "structure": {"cell": {"a": 3.082, "b": 6.565, "c": 5.889}, "sites": [["Ru", "2a", 0, 0.046, 0], ["Ir", "2b", 0.5, 0.4533, 0.0068], ["Ge", "2a", 0, 0.2986, 0.3119], ["Ge", "2b", 0.5, 0.1883, 0.7009]], "relaxed_in": "r²SCAN", "starting_structure": "a calculated one from the Open Quantum Materials Database"}, "ground_state": {"method": "r²SCAN", "program": "our DFT code", "energy_above_hull_meV_per_atom": 25, "magnetic_order": "none"}, "notes_on_the_results": {"notes": ["Within 1.5 eV of the Fermi level the density of states, per eV and atom and averaged over about 0.1 eV, is highest (1.19) at −0.80 eV. It stays above half of that from −1.63 to −0.58 eV, which reaches beyond those 1.5 eV. Within 1.5 eV of the Fermi level it is lowest (0.12) at +0.80 eV."]}, "run_times": {"this_property": ["Our DFT code, r²SCAN single point with density of states (8 atoms, 432 k-points, 2,310-point k-mesh for the density of states): 38 s on 16 vCPUs (AMD EPYC)."]}}